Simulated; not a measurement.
{"formula": "CsKCaF4", "space_group": "I4mm", "property": "band gap", "method": {"name": "HSE06, without phonons or spin–orbit coupling, but for the values that name the coupling", "program": "dft"}, "notes": ["HSE06's band edges were sought on its k-mesh, at points where the ground state's bands lie at or near their edges, and where its own levels pointed to a narrower gap. So a place that symmetry doesn't fix is usually taken from those bands, and is only rough.", "Coordinates of k are in the reciprocal axes of the conventional cell."], "structure": {"cell": {"a": 4.435, "c": 14.204}, "sites": [["Cs", "2a", 0, 0, 0], ["K", "2a", 0, 0, 0.2931], ["Ca", "2a", 0, 0, 0.6509], ["F", "2a", 0, 0, 0.49], ["F", "2a", 0, 0, 0.8061], ["F", "4b", 0, 0.5, 0.1592]], "relaxed_in": "r²SCAN", "starting_structure": "a calculated one from the Alexandria database"}, "values": {"band_gap_eV": 8.05, "gap_type": "indirect, but nearly direct", "valence_top_at": "near k = (0.24, 0, 0)", "conduction_bottom_at": "Γ", "least_direct_gap_eV": 8.08, "least_direct_gap_at": "Γ", "band_gap_with_spin_orbit_eV": 8.03}, "ground_state": {"method": "r²SCAN", "program": "dft", "energy_above_hull_meV_per_atom": 46, "band_gap_eV": 6.83, "magnetic_order": "none"}, "notes_on_the_results": {"notes": ["The gap with spin–orbit coupling is HSE06's, less the 0.02 eV that the coupling takes from the gap in r²SCAN on this structure."], "on_the_method": {"known_error": "In our tests on 19 halides to which it gave over 6 eV, HSE06 was 2 eV narrower than the measured gap on average."}}, "run_times": {"this_property": ["HSE06 single point with band energies (7 atoms, 75 k-points, bands at 5 k-points): 18 s on 16 vCPUs (Intel Xeon).", "r²SCAN+SOC single point with band energies (7 atoms, 75 k-points, with a search for the band edges over many further k-points): 21 s on 16 vCPUs (Intel Xeon).", "Together these used 10 vCPU-minutes.", "Of these, the runs added for a study of the band edges with spin–orbit coupling (methods run: r²SCAN+SOC) used 5.6 vCPU-minutes.", "A calculation may also rest on runs that weren't added for it."]}}